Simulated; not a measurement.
{"reaction": "SnH3(OtBu) → SnH2 + tBuOH", "what": "Reductive elimination of H–OtBu from (tert-butoxo)trihydridotin, in the gas", "ligands": {"OtBu": "tert-butoxo"}, "about": "Each species is calculated as one uncharged molecule in vacuum, in its lowest form found, whatever its form in a real solid, liquid or vapour. Molecules are chosen to fill series, and some have never been made.", "series": ["Reductive elimination of H–OtBu from MH3(OtBu), in the gas", "Reductive elimination of H–X from SnH3X, in the gas"], "method": {"program": "The DFT code, in Gaussian basis sets, with all electrons and scalar relativity (X2C).", "structures": "Shapes, conformers and spins were searched with the learned potential OrbMol-v2. The lowest few of each spin were then relaxed in PBE0-D3(BJ), which also gave the harmonic vibrations. That used x2c-TZVPPall on C and H, and the energies' basis on other atoms.", "energies": "Single points on those structures, each with a search for lower electronic states, in x2c-TZVPPall (quadruple zeta from K on) with added diffuse functions, and with no counterpoise correction. Open shells are unrestricted, and so is a singlet where that lowers it. Each species has the spin that is lowest in ωB97M-V, which is the main method. ωB97M(2) is a double hybrid.", "CCSD(T)": "On restricted Hartree–Fock orbitals, in x2c-TZVPPall, plus MP2's change on going to x2c-QZVPPall with added diffuse functions. Hf to Hg instead have cc-pwCVTZ-PP and cc-pwCVQZ-PP, with core potentials. The valence is correlated, with any shells just under it, and the rest is frozen. It isn't extrapolated to a complete basis.", "thermal_terms": "An ideal gas at 1 bar, of rigid rotors with PBE0-D3(BJ)'s unscaled harmonic vibrations. The entropy of modes under about 100 cm⁻¹ is damped by Grimme's formula. Only one conformer counts, so entropies and free energies of floppy molecules are rough. All the methods share these terms, and the spin–orbit shift.", "charges_and_bond_orders": "Intrinsic charges and spin populations come from the DFT code's own form of intrinsic atomic orbitals, and bond orders are Wiberg–Mayer indices in similar orbitals.", "spin_orbit_coupling": "Its shift is that of self-consistent two-component PBE0, in a triple-zeta basis with spin–orbit core potentials on heavy atoms. A light degenerate radical has its first-order lowering instead, and a free F, Cl or Br atom has its hydride's shift plus that lowering (an atom's from the DFT code's built-in PBE atom)."}, "check_against_measurements": "This reaction counts as unchecked, as the check had too few cases like it. On 16 measured enthalpies of reductive elimination (of H2, CH4, SiH4 or a halogen, mostly from groups 13 and 14), ωB97M-V is off by a mean of 11 kJ/mol (3.7%), and passes the marks that were set beforehand.", "check_of_the_search": "Of 139 random reactions that were searched again, with 2.5 times the effort and other random starts, 0 of 263 species and 2 of 32 saddles came out over 4 kJ/mol lower. The largest fall in a barrier was 41 kJ/mol (13%). The reaction enthalpies moved by a mean of 0.1 kJ/mol (0.04%). That leaves out 1 whose repeat hadn't ended.", "products_less_reactants": {"enthalpy_at_298_K_kJ_per_mol": {"ωB97M-V": 90.7, "PBE0-D3(BJ)": 90.7, "r²SCAN-D4": 101.5, "ωB97M(2)": 96.3, "CCSD(T)": 88.8}, "agreement": "The 5 values agree on its sign. They span 13 kJ/mol, or 14% of ωB97M-V's.", "its_parts_kJ_per_mol": {"ωB97M-V electronic energy": 89.6, "spin–orbit shift": -1.3, "PBE0-D3(BJ) zero-point energy": -0.4, "heating to 298 K": 2.8}, "PBE0-D3(BJ)_entropy_at_298_K_J_per_mol_K": 153, "ωB97M-V_Gibbs_energy_at_1_bar_kJ_per_mol": {"298 K": 45, "500 K": 13, "700 K": -18}, "D3(BJ)_dispersion's_part_of_PBE0's_value_kJ_per_mol": 10.8}, "barrier": {"path": "One step, in the reactant's spin, in which a hydrogen moves from the centre to the ligand, which leaves. No other mechanism was searched, and one may be faster.", "search": "It's the lowest found in 24 tries with the learned potential OrbMol-v2, refined in PBE0-D3(BJ). Only the potential's own saddle, which lies close by, was followed downhill to both sides.", "check_against_measurements": "This reaction counts as unchecked, as the check had too few cases like it. A check on 9 measured activation energies (of β-hydride elimination from alkyls of B, Al and Ga, and of the decay of SiH4, Si2H6 and GeH4) missed its marks, as only 5 gave a saddle in PBE0. With ωB97M-V added for such saddles, 9 of the same cases give one, and ωB97M-V is off by a mean of 10 kJ/mol (6.3%), and most on Si2H6, whose saddle lies under its products. Its changes between like molecules are 83% off, and too few are clear for a verdict.", "from_the_separate_reactants_to_the_saddle_without_tunnelling": {"enthalpy_at_298_K_kJ_per_mol": {"ωB97M-V": 198.5, "PBE0-D3(BJ)": 183.7, "r²SCAN-D4": 173.7, "ωB97M(2)": 196.8, "CCSD(T)": 190.8}, "agreement": "The 5 values agree on its sign. They span 25 kJ/mol, or 12% of ωB97M-V's.", "its_parts_kJ_per_mol": {"ωB97M-V electronic energy": 205.5, "spin–orbit shift": -0.3, "PBE0-D3(BJ) zero-point energy": -6.4, "heating to 298 K": -0.3}, "PBE0-D3(BJ)_entropy_at_298_K_J_per_mol_K": -1, "ωB97M-V_Gibbs_energy_at_1_bar_kJ_per_mol": {"298 K": 199, "500 K": 199, "700 K": 199}, "D3(BJ)_dispersion's_part_of_PBE0's_value_kJ_per_mol": -0.2}, "saddle_in_PBE0-D3(BJ)": {"imaginary_wavenumber_cm⁻¹": 1399, "breaking": [{"bond": "Sn–H", "length_Å": 1.776, "order": 0.7}, {"bond": "Sn–O", "length_Å": 2.143, "order": 0.66}], "forming": [{"bond": "O–H", "length_Å": 1.471, "order": 0.24}], "moving_hydrogen's_intrinsic_charge_e": 0.14, "centre's_intrinsic_charge_e": 0.57, "atoms_Å": "Sn 0.000 0.000 0.000; H -0.425 1.396 -0.927; H -1.373 -0.258 1.011; H 1.707 -0.410 0.269; C 3.332 1.735 2.419; C 2.222 1.865 1.387; C 2.804 2.222 0.025; C 1.201 2.903 1.820; O 1.568 0.596 1.335; H 3.874 2.677 2.530; H 2.914 1.457 3.387; H 4.040 0.962 2.116; H 2.015 2.313 -0.725; H 3.334 3.175 0.069; H 3.509 1.454 -0.301; H 0.384 2.968 1.095; H 1.656 3.893 1.894; H 0.782 2.640 2.792"}}, "rates": {"method": "Transition-state theory for this one path, with no tunnelling or recrossing. It's capped where the step or its reverse would outrun the collisions of hard spheres 5 Å across. It's the forward rate alone, in the high-pressure limit, so a small molecule at a reactor's pressure can be far slower, and a surface far faster. The rates aren't checked against measurements, and an error of 10 kJ/mol changes one 8-fold at 300 °C. The methods share their entropies, whose error can be tenfold too, and isn't in the spread.", "200 °C": {"log10_of_the_rate_per_s": {"ωB97M-V": -8.9, "PBE0-D3(BJ)": -7.3, "r²SCAN-D4": -6.2, "ωB97M(2)": -8.8, "CCSD(T)": -8.1}, "spread_across_methods_in_powers_of_ten": 2.7, "in_ωB97M-V": {"set_by": "the saddle", "ΔH_kJ_per_mol": 198, "log10_of_the_prefactor_of_exp(−ΔH/RT)_per_s": 12.9}}, "300 °C": {"log10_of_the_rate_per_s": {"ωB97M-V": -5.0, "PBE0-D3(BJ)": -3.7, "r²SCAN-D4": -2.8, "ωB97M(2)": -4.9, "CCSD(T)": -4.3}, "spread_across_methods_in_powers_of_ten": 2.3, "in_ωB97M-V": {"set_by": "the saddle", "ΔH_kJ_per_mol": 197, "log10_of_the_prefactor_of_exp(−ΔH/RT)_per_s": 12.9}}, "400 °C": {"log10_of_the_rate_per_s": {"ωB97M-V": -2.3, "PBE0-D3(BJ)": -1.1, "r²SCAN-D4": -0.4, "ωB97M(2)": -2.2, "CCSD(T)": -1.7}, "spread_across_methods_in_powers_of_ten": 1.9, "in_ωB97M-V": {"set_by": "the saddle", "ΔH_kJ_per_mol": 197, "log10_of_the_prefactor_of_exp(−ΔH/RT)_per_s": 13.0}}}, "species": [{"species": "SnH3(OtBu)", "name": "(tert-butoxo)trihydridotin", "formula": "C4H12OSn", "spin": "singlet", "starts_relaxed": {"by the learned potential": 24, "by DFT, until clearly higher": 3}, "in_PBE0-D3(BJ)": {"bonds_to_the_centre": [{"ligand": "H", "count": 2, "distances_Å": {"Sn–H": 1.712}, "bond_order": 0.91, "relaxed_force_constant_N_per_m": 216, "ligand's_intrinsic_charge_e": -0.16}, {"ligand": "H", "count": 1, "distances_Å": {"Sn–H": 1.702}, "bond_order": 0.94, "relaxed_force_constant_N_per_m": 226, "ligand's_intrinsic_charge_e": -0.13}, {"ligand": "OtBu", "count": 1, "distances_Å": {"Sn–O": 1.969}, "bond_order": 0.73, "relaxed_force_constant_N_per_m": 310, "ligand's_intrinsic_charge_e": -0.47}], "angles_degrees": {"H–Sn–H": [111, 112, 113], "H–Sn–O": [102, 109, 110]}, "centre's_charge_e": {"intrinsic": 0.93, "Bader": 1.68}, "dipole_moment_D": 1.18, "highest_filled_level_eV": -7.39, "orbital_gap_eV": 6.99, "zero_point_energy_kJ_per_mol": 382.1, "entropy_at_298_K_J_per_mol_K": 400, "strongest_harmonic_infrared_bands_[cm⁻¹,km/mol]": [[692, 209], [704, 152], [1225, 139], [1932, 255], [1971, 134]], "atoms_Å": "Sn 0.000 0.000 0.000; H -0.951 1.300 -0.578; H -0.918 -1.149 0.856; H 0.901 -0.705 -1.271; C 3.056 1.739 2.394; C 2.002 1.841 1.302; C 2.674 1.979 -0.058; C 1.088 3.032 1.564; O 1.254 0.636 1.379; H 3.671 2.640 2.433; H 2.574 1.603 3.364; H 3.703 0.880 2.212; H 1.932 2.082 -0.857; H 3.311 2.864 -0.095; H 3.289 1.102 -0.268; H 0.318 3.110 0.793; H 1.652 3.968 1.570; H 0.596 2.918 2.531"}}, {"species": "SnH2", "name": "tin dihydride", "formula": "H2Sn", "spin": "singlet", "spins_tried": ["singlet", "triplet"], "starts_relaxed": {"by the learned potential": 18, "by DFT, until clearly higher": 6}, "in_PBE0-D3(BJ)": {"bonds_to_the_centre": [{"ligand": "H", "count": 2, "distances_Å": {"Sn–H": 1.774}, "bond_order": 0.97, "relaxed_force_constant_N_per_m": 176, "ligand's_intrinsic_charge_e": -0.16}], "angles_degrees": {"H–Sn–H": [91]}, "centre's_charge_e": {"intrinsic": 0.32, "Bader": 0.84}, "dipole_moment_D": 0.67, "highest_filled_level_eV": -6.62, "orbital_gap_eV": 3.63, "zero_point_energy_kJ_per_mol": 25.4, "entropy_at_298_K_J_per_mol_K": 230, "strongest_harmonic_infrared_bands_[cm⁻¹,km/mol]": [[786, 76], [1730, 846]], "atoms_Å": "Sn 0.000 0.000 0.000; H 1.169 0.105 -1.330; H 1.075 -1.102 0.882"}}, {"species": "tBuOH", "name": "tert-butanol", "formula": "C4H10O", "smiles": "CC(C)(C)O", "spin": "singlet"}], "run_times": ["search over shapes, conformers and spins, with the learned potential OrbMol-v2, 3 runs (3 to 18 atoms): 14 to 55 s each on 4 vCPUs (AMD EPYC).", "PBE0-D3(BJ) relaxations and vibrations, in the DFT code (18 atoms): 244 s on 8 vCPUs (AMD EPYC).", "single points in four functionals, with PBE0's charges and bond orders, in the DFT code, 2 runs (18 atoms): 131 to 149 s each on 8 vCPUs (AMD EPYC).", "PBE0-D3(BJ) relaxations and vibrations, in the DFT code, 2 runs (3 to 15 atoms): 30 to 38 s each on 4 vCPUs (AMD EPYC).", "single points in four functionals, with PBE0's charges and bond orders, in the DFT code, 2 runs (3 to 15 atoms): 17 to 38 s each on 4 vCPUs (AMD EPYC).", "PBE0 single points without and with spin–orbit coupling, in the DFT code, 4 runs (3 to 18 atoms): 4 to 19 s each on 4 vCPUs (AMD EPYC).", "CCSD(T) in a triple-zeta basis, and MP2 in a quadruple-zeta one, in the DFT code, 3 runs (15 to 18 atoms): 28 to 268 s each on 16 vCPUs (AMD EPYC).", "CCSD(T) in a triple-zeta basis, and MP2 in a quadruple-zeta one, in the DFT code (3 atoms): 6 s on 4 vCPUs (AMD EPYC).", "search for the saddle point, with the learned potential OrbMol-v2 (18 atoms): 326 s on 4 vCPUs (AMD EPYC).", "PBE0-D3(BJ) saddle search and vibrations, in the DFT code (18 atoms): 120 s on 8 vCPUs (AMD EPYC)."]}